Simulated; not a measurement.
{"formula": "Ti2CoCu", "space_group": "P4/mmm", "property": "relaxed structure and formation energy", "method": {"name": "r²SCAN", "program": "dft", "known_error": "On magnetic metals in our tests, it missed measured formation enthalpies by 0.08 eV per atom and volumes by 2% on average. Its competing phases and elements may have used any of our builds. Put on one zero, their energies agreed within 0.13 meV per atom in nine of ten, but about one magnetic run in fifty ended in another state."}, "notes": ["A learned potential took the relaxation's first steps, and DFT finished it. No distortion of lower symmetry was looked for, except any that an order of spins or orbitals brings, so the crystal may be unstable against one.", "The hull is built from a list of measured and predicted phases of these elements, in the same method. Most of those were relaxed by a learned potential and then loosely by DFT, which in a few left the potential's cell as it was.", "In our tests the cohesive energies of 22 transition metals missed by 0.4 eV per atom on average, and a compound carries its elements' errors in proportion.", "The states at the Fermi level are averaged over about 0.1 eV.", "The formation energy is relative to ω-Ti (lower in r²SCAN than its usual form), ferromagnetic fcc Co (lower in r²SCAN than its usual form) and fcc Cu.", "Our list of phases has no other structure of this formula, so none was compared.", "r²SCAN puts the magnetic metals Cr, Fe and Co too low in energy beside many of their compounds, so one that has been made can seem unstable, most of all where that element is among its competing phases. In our tests, the formation energies of CoSb, Co₂P, Zr₂Co, HfCo₂, FeGe, FeSi and Cr₃Si lay about 0.1 to 0.2 eV per atom above measured ones, but those of Pt's alloys with Cr or Fe (CrPt₃, FePt, FePt₃ and Fe₃Pt) lay about as far below.", "r²SCAN can give a metal moments that are too large, or that the real one lacks, and can choose the wrong order."], "values": {"formation_energy_eV_per_atom": -0.219, "energy_above_hull_meV_per_atom": 56, "cohesive_energy_eV_per_atom": 4.72, "band_gap_eV": 0.0, "states_at_fermi_level_per_eV_per_atom": 0.5, "unenhanced_sommerfeld_coefficient_mJ_per_K2_per_mol_of_atoms": 1.17, "density_g_per_cm3": 6.52, "volume_Å3_per_atom": 13.9, "magnetic_order": "ferrimagnetic", "kind_of_order_is_decided_in_this_method": true, "net_moment_μB_per_formula_unit": 0.09, "dimensions_of_bonding": 3, "is_polar": false, "nearest_neighbours_Å": {"Ti–Co": 2.62, "Ti–Cu": 2.62}, "neighbours": {"Ti": "4 Co at 2.62 Å, 4 Cu at 2.62 Å and 6 Ti (2 at 3.02 and 4 at 3.04 Å)", "Co": "8 Ti at 2.62 Å, 2 Co at 3.02 Å and 4 Cu at 3.04 Å", "Cu": "8 Ti at 2.62 Å, 2 Cu at 3.02 Å and 4 Co at 3.04 Å"}, "lowest_mixture_of_other_formulas": [{"formula": "TiCo", "space_group": "Pm-3m", "share_of_atoms": 0.5, "formation_energy_eV_per_atom": -0.408, "structure_is_from": "the Materials Project"}, {"formula": "TiCu", "space_group": "P4/nmm", "share_of_atoms": 0.5, "formation_energy_eV_per_atom": -0.143, "structure_is_from": "the Materials Project"}], "energy_above_that_mixture_meV_per_atom": 56}, "structure": {"cell": {"a": 4.293, "c": 3.018}, "sites": [["Ti", "2e", 0, 0.5, 0.5], ["Co", "1a", 0, 0, 0], ["Cu", "1c", 0.5, 0.5, 0]], "relaxed_in": "r²SCAN", "before_relaxation": {"source": "a calculated one from the Alexandria database", "space_group": "P4/mmm", "cell": {"a": 4.307, "c": 2.976}, "sites": [["Ti", "2e", 0, 0.5, 0.5], ["Co", "1a", 0, 0, 0], ["Cu", "1c", 0.5, 0.5, 0]]}}, "run_times": {"relaxation_and_ground_state": ["The learned potential PET-OMat, first guess at the structure, which DFT may not use (4 atoms): 8 s on 4 vCPUs (AMD EPYC).", "r²SCAN single point, 2 runs (4 atoms, spin-polarised): 19 s (160 k-points) and 37 s (784 k-points, light settings) on 4 vCPUs (Intel Xeon).", "r²SCAN relaxation (4 atoms, 648 k-points, spin-polarised, 6 steps): 29 s on 4 vCPUs (Intel Xeon).", "r²SCAN relaxation, 3 runs (spin-polarised): from 14 s (4 atoms, 3,630 k-points, 5 steps) to 93 s (16 atoms, 200 k-points, 10 steps) on 16 vCPUs (Intel Xeon), summing to 2.0 min.", "r²SCAN single point, 12 runs (light settings): from 8 s (4 atoms, 784 k-points) to 53 s (16 atoms, 200 k-points, spin-polarised) on 4 vCPUs (Intel Xeon), summing to 5.4 min.", "r²SCAN single point, 3 runs (spin-polarised): from 18 s (16 atoms, 256 k-points, light settings) to 22 s (16 atoms, 224 k-points, light settings) on 16 vCPUs (Intel Xeon), summing to 59 s.", "r²SCAN single point with band energies (4 atoms, 3,630 k-points, bands at 354 k-points, spin-polarised): 14 s on 16 vCPUs (Intel Xeon).", "Together these used 80 vCPU-minutes."]}}